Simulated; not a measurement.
{"formula": "Li2MnF6", "space_group": "P-3m1", "property": "Bader charges", "method": {"name": "r²SCAN+U (U = 1.7 eV on Mn), with Bader's analysis of the density", "program": "our DFT code", "known_error": "In our tests on over 100 crystals, our DFT code's and VASP's mean charges of an element differed by 0.01 e in the median, and by about 0.3 e at most, in perchlorates, where our DFT code's match a calculation with all the electrons."}, "notes": ["A Bader charge is not an oxidation state: in a salt it's usually smaller, and in an alloy it also counts how the atoms share the space.", "Our own script averages the atoms' charges, and gives any maximum of the density on a bond between two like atoms of a non-metal or metalloid to those atoms.", "The remaining notes are on the crystal's structure and ground state.", "In our tests on five chlorides and bromides, the gap in r²SCAN with a U was up to 1.5 eV too narrow. We have tested no fluoride, whose gap may be several eV too narrow.", "r²SCAN+U can choose the wrong magnetic order, or give one to a crystal that really has none."], "caution": "The crystal's structure or ground state is in some doubt; see the notes after the results.", "values": {"mean_charges_e": {"Li": 0.92, "Mn": 2.29, "F": -0.69}, "mean_basin_volumes_Å3": {"Li": 2.9, "Mn": 6.2, "F": 13.1}}, "structure": {"cell": {"a": 8.462, "c": 4.376}, "sites": [["Li", "6g", 0.3429, 0, 0], ["Mn", "1a", 0, 0, 0], ["Mn", "2d", "1/3", "2/3", 0.492], ["F", "6i", 0.105, 0.895, 0.2182], ["F", "6i", 0.232, 0.768, 0.7281], ["F", "6i", 0.4354, 0.5646, 0.2517]], "relaxed_in": "r²SCAN+U (U = 1.7 eV on Mn)", "starting_structure": "a calculated one from the Materials Project"}, "ground_state": {"method": "r²SCAN+U", "program": "our DFT code", "energy_above_hull_meV_per_atom": 32, "magnetic_order": "ferromagnetic", "kind_of_order_is_decided_in_this_method": false}, "notes_on_the_results": {"notes": ["The remaining notes are on the crystal's structure and ground state.", "The crystal lies 32 meV per atom above another structure of this formula, one from the Materials Project in space group P4_2/mnm.", "The magnetic order is undecided, since the lowest states are too close to rank with confidence.", "The gap depends on the order: in r²SCAN+U and on the same k-points, another state, with opposed spins and no net moment, has a gap that is 0.21 eV wider."]}, "run_times": {"this_property": ["Our DFT code, r²SCAN+U single point with Bader charges (27 atoms, 250 k-points, spin-polarised): 31 s on 16 vCPUs (AMD EPYC)."]}}